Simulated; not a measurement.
{"film": "amorphous In–Ga–Zn oxide (In:Ga:Zn = 1:4:1)", "defect": "a doubly ionised oxygen vacancy", "series": "Oxygen vacancies in whole cells of amorphous In–Ga–Zn oxides, from film to film", "method": "Plane-wave PAW DFT in our DFT code, at the one k-point (¼, ¼, ¼) and at the film's own fixed lattice. r²SCAN found the structures, with the middle of a smooth cutoff at 330 eV in the searches and then at 540 eV. HSE06, DD-PBE0 and HISS are single points at those structures, at 510 eV. DD-PBE0 has 1/ε∞ = 0.294 of exact exchange, by the film's calculated ε∞, and HISS is a double range-separated hybrid. An even number of electrons was relaxed without spin, and then tested for a lower magnetic state in r²SCAN, but not in the hybrids. \"HSE06, relaxed\" has each structure converged again in HSE06. The search alone was at the k-point (½, ½, ½). A site is named by the metals about its O in the perfect film. A vacancy's site is the O's place that is left over when all O are matched to those by the least movement. The vacancy was relaxed at every O, and again with each near O halfway into it. Further starts came from a learned potential, which relaxed nine hard shakes at every O, and annealed the 16 lowest sites for 16 ps at up to 900 K. The neutral vacancy was relaxed at every O and about the lowest ionised forms, with metals drawn together, but had no anneal of its own, which may raise the level. A neutral form counts only if it keeps its electrons, though one that gives them to the conduction band may lie lower. A minimum or a hop wasn't kept if its atoms that move over 0.5 Å (16 or more, for a neutral form) form a chain across the cell, and so join their own images. A glass can relax for good when it's disturbed. So at low or limiting minima the defect was undone and the film relaxed, and any gain of over 0.05 eV was added back there, and at each minimum that is nearer to that film than to the first. That test can miss a gain, so a low site may still owe some of its depth to one. It can also find a gain that a form hadn't taken, which puts that form too high. A vacancy's O was put back in its own place and in other holes, 24 of them for the lowest sites. A minimum's chain across the cell was counted from the first film. But once the search had ended, up to two refused minima of charge +2 were tested further, if they lay over 0.05 eV under the lowest and had no chain as counted from a film that had relaxed for good. Each was kept if it stayed that low after more tests for a gain, and also after allowing for its change against plain vacancies in a cell four times as large. A gain that those tests found was also added back at any kept minimum that is nearer to its film than to every earlier one. The table's energies are r²SCAN single points at 540 eV on the search's structures. An O's lowest minimum may also be one that the search for hops came upon, and the low sites were searched hardest. The cell's lowest were relaxed again at 540 eV. A linear fit of ours, of the hybrids' energies to interatomic distances, then picked any further minima of charge +2 that a hybrid might put under the lowest, and up to three of those were converged too. One was passed over if it lay in another relaxed film, or if its own or a neighbour's undoing showed a gain in r²SCAN, or by that fit one of over half its depth in a hybrid. No value is the fit's. A formation energy has the Fermi level at the same method's conduction edge, with the atoms at rest, counts O from ½O₂ and H from ½H₂, and has Kumagai and Oba's correction for a charge's images, as the mean over the cell's converged structures at that charge. The level is the Fermi level at which the lowest forms that were found at the two charges tie, wherever they lie in the cell. It's counted from that edge, so one in the gap is negative. Lengths, charges and harmonic wavenumbers are r²SCAN's. In, Ga and Zn count as bonded to O within 2.65, 2.35 and 2.5 Å, and to H within 2.45, 2.2 and 2.25. A bond to O is broken or made if it passes that by 0.15 Å on both sides.", "film's_making": "The film is modelled by 8 cubic, periodic and stoichiometric cells of 174 atoms, with no surface and no hydrogen of their own. A learned potential cooled each from a melt, at 10 K/ps from 1,900 to 700 K, at no pressure. r²SCAN relaxed the cells to zero pressure, though a cube keeps a shear stress of about 1 GPa, and aged them: it put a vacancy (neutral, and +2) or a proton at each O, or a hydride beside each metal atom, relaxed, undid that and relaxed again, and kept any form that was over 0.04 eV lower with no O–O or metal–metal bond. A wider search can still find lower ones. A sputtered or ALD film isn't made so, and its structure may differ.", "known_errors": "In six cells of different compositions, r²SCAN's search for the ionised vacancy went on with more starts at every O, about 65% more hops and a longer anneal at 1,000 K, which lowered the lowest site in two, by 0.05 and 0.15 eV (2 and 10% of the long-range barrier). None of those cells was of lowered density. A minimum that is nearer to several relaxed films than to the first takes the greatest of their gains, which may be too much. At the search's own sites every method takes r²SCAN's gain, which the lowest has in about a third of the cells. Some of a site's depth in a hybrid may be a gain of the film's that r²SCAN lacks. The remaining tests were of defects at single sites in such films. Forms in five compositions were relaxed again in cells eight times as large, in r²SCAN at the lower cutoff and with no new search. Some bare vacancies then gave their electrons to the band, and fell by 0.4 to 1.5 eV (30% of r²SCAN's gap or more), so the small cell can hold forms that a film wouldn't. They were all three neutral ones whose filled level lay within 0.3 eV of the conduction edge, three of 13 from there to 0.7, and seven of nine at +1 within 0.6, but none of 13 deeper forms. With electrons kept at the defect, 39 levels moved by 0.05 eV (root mean square; 4% of that gap), and 81 formation energies by 0.06, but 20 others, in which more than five atoms move over 0.5 Å, by 0.18 (15%). At the same structures, 16 r²SCAN levels differed in VASP by 0.04 eV, and 40 formation energies by 0.07 (root mean squares; 3 and 5% of the gap). From each method's conduction edge, 29 levels lay on average 0.57 eV higher in r²SCAN than in the RPA with G₀W₀'s edge, and 0.40 higher in HSE06 (19 and 14% of G₀W₀'s gap). DD-PBE0's and HISS's differed from the RPA's by 2 and 5% of it (root mean squares), though their gaps are 17% wider.", "lab_check": "We found no measured thermodynamic level or formation energy of this defect in an amorphous film, so those and their trends with composition are unchecked. In crystalline ZnO, each method makes the vacancy deep, with no stable +1 charge, as is observed. Its filled level's depth there was 32% (1.0 eV) less than its absorption peak's energy in HSE06, which misses our bar of 0.8 eV, and 9 to 11% less in DD-PBE0 and HISS. With no bar set, 53 neutral vacancies' filled levels in amorphous InGaZnO₄ were compared with the mean optical depths of states in two sorts of transistor, which were put down to vacancies only by comparison with DFT. On average HSE06's were 17 and 31% too shallow, DD-PBE0's 36 and 13% too deep, and HISS's within 15%. HSE06's gap of amorphous InGaZnO₄ is 21% under measured ones, and DD-PBE0's and HISS's are 8 to 9% over.", "cell": {"name": "cell 4", "atoms": "In12 Ga48 Zn12 O102", "side_Å": 12.87, "film's_density_g/cm³": 5.53, "defects_per_cm³": "5e+20"}, "table_in_r²SCAN": {"columns": "the O that was taken out and its metals; after a plain relaxation, the O whose place is vacant, the furthest move of an atom in Å and the energy; and the energy of the lowest minimum that was found with the first O's place vacant. Energies are in eV, over the table's lowest.", "rows": ["72 Ga3 115 2.8 0.39 2.17", "73 InGa2 73 1.5 2.09 1.32", "74 InGaZn2 74 0.9 2.42 2.25", "75 Ga3 75 0.4 2.79 1.68", "76 InGa2Zn 76 1.4 2.02 1.49", "77 InGa2 77 1.2 1.36 1.25", "78 In2GaZn 78 0.5 1.65 1.57", "79 Ga3 79 1.4 1.93 1.46", "80 Ga3 139 1.7 1.48 none", "81 InGa2 88 2.1 1.53 none", "82 Ga2Zn 82 1.0 0.38 0.21", "83 InGa2 83 0.8 2.48 2.48", "84 InGaZn 84 1.1 1.46 1.46", "85 InGa2 85 1.4 2.16 2.16", "86 InZn3 86 1.0 1.02 1.00", "87 GaZn3 134 2.8 0.30 2.39", "88 InGa2 88 0.5 1.52 1.03", "89 InGa2 89 0.5 1.79 1.71", "90 Ga2Zn 90 1.8 2.16 1.57", "91 Ga3 91 1.1 3.43 3.43", "92 In2Ga2 92 0.6 2.06 2.06", "93 Ga2Zn 93 0.8 3.05 2.40", "94 InGa2 94 1.0 0.86 0.86", "95 In2GaZn 95 0.6 1.94 1.21", "96 InGa2 96 1.3 1.30 1.27", "97 Ga3 97 0.8 0.75 0.49", "98 InGa2Zn 98 1.1 1.84 1.84", "99 InGa2Zn 99 0.6 2.35 2.35", "100 Ga3 100 1.4 2.84 2.84", "101 In2Ga2 101 1.3 1.96 1.96", "102 InGa2Zn 102 0.6 3.13 1.45", "103 InGa2 103 0.9 0.65 0.08", "104 Ga3 104 1.4 3.50 3.08", "105 Ga2Zn 134 1.7 0.42 0.62", "106 In2GaZn 106 1.0 0.85 0.85", "107 InGa2 107 0.6 1.75 1.75", "108 Ga3 108 1.0 1.07 1.07", "109 Ga3 109 0.8 1.76 1.76", "110 Ga3 110 1.0 1.18 0.47", "111 In2GaZn 111 0.6 1.15 1.02", "112 Ga2Zn 112 1.3 1.62 1.62", "113 In2Ga 113 1.0 0.95 0.95", "114 InGaZn 114 1.0 1.78 1.35", "115 Ga3Zn2 115 0.9 0.39 0.01", "116 Ga4 136 2.0 1.19 1.54", "117 Ga2Zn 147 2.0 1.50 none", "118 InGa2 118 0.8 1.99 1.54", "119 In3Ga 119 0.8 2.80 2.49", "120 InGaZn2 120 0.6 2.22 2.22", "121 Ga3 121 0.8 0.85 0.79", "122 Ga3 122 1.0 2.57 2.57", "123 Ga3 123 1.0 2.34 2.34", "124 In2Zn 124 0.9 1.45 1.27", "125 InGa2 125 1.1 2.61 2.45", "126 Ga3 126 1.0 1.23 0.90", "127 InGa2 127 0.5 2.23 1.86", "128 Ga2Zn 128 1.1 1.57 1.24", "129 Ga2Zn 129 1.1 1.18 1.18", "130 InGaZn 130 0.6 1.00 1.00", "131 Ga2Zn 103 2.0 0.35 none", "133 Ga2Zn 133 0.7 0.82 0.18", "134 In2Ga 134 1.1 0.42 0.08", "135 Ga2Zn2 168 1.6 1.44 1.14", "136 InGa2 136 0.9 1.19 0.63", "137 InGa2 137 1.3 0.85 0.27", "138 Ga2Zn 138 0.9 2.28 1.59", "139 Ga3 139 1.0 0.75 0.75", "140 InGa2Zn 140 0.7 1.03 0.59", "141 InGa3 173 1.9 0.52 none", "142 InGaZn 142 1.0 1.25 0.81", "143 InGa2 143 1.0 1.72 1.72", "144 Ga3 144 0.7 3.12 3.12", "145 Ga3 145 1.6 2.05 2.05", "146 Ga4 146 0.7 1.32 0.52", "147 InGa2 147 1.1 1.66 1.50", "148 Ga2Zn 148 0.8 0.97 0.95", "149 InGa2Zn 149 0.7 2.21 1.94", "150 InGa2 150 1.2 2.42 1.29", "151 Ga2Zn 151 0.5 2.64 2.64", "152 Ga3 152 1.2 0.17 0.00", "153 InGa2 108 2.3 1.07 1.54", "154 Ga3 154 0.9 3.73 2.28", "155 Ga3 109 1.8 1.82 2.31", "156 InGa2Zn 156 0.7 2.09 2.09", "157 Ga3 157 1.0 3.11 0.73", "158 Ga3 166 1.8 1.70 1.36", "159 In3Ga 159 1.0 1.94 1.30", "160 Ga3 160 0.9 2.66 1.13", "161 Ga3 161 1.3 2.46 2.46", "162 InGa2Zn 162 0.8 1.83 1.65", "163 In3 163 0.6 1.00 0.72", "164 Ga2Zn 164 1.1 0.37 0.12", "165 In2Ga 165 0.4 2.43 2.43", "166 Ga3 115 2.2 0.39 0.70", "167 InGa2 167 0.8 1.85 1.44", "168 Ga2Zn 168 0.7 1.07 0.98", "169 InGa2 169 0.7 1.00 0.84", "170 Ga2Zn 170 0.9 1.76 1.76", "171 Ga2Zn 171 1.2 1.78 1.78", "172 Ga3Zn 172 0.4 2.29 1.65", "173 In2Ga2 173 0.6 1.14 0.52"], "after_a_plain_relaxation": {"mean_eV": 1.65, "standard_deviation_eV": 0.8, "mean_by_metals_eV": {"In2Ga": "1.27 at 3 sites", "InGaZn": "1.37 at 4 sites", "In2GaZn": "1.40 at 4 sites", "Ga2Zn": "1.41 at 17 sites", "InGa2": "1.64 at 22 sites", "In2Ga2": "1.72 at 3 sites", "Ga3": "1.93 at 26 sites", "InGa2Zn": "2.06 at 8 sites"}}}, "O_whose_plain_relaxation_failed_or_spanned_the_cell": {"Ga2Zn": 1}, "cell's_gap_eV": {"r²SCAN": 1.89, "HSE06": 3.02, "DD-PBE0": 4.16, "HISS": 3.99, "HSE06, relaxed": 3.07}, "lowest_at_charge_+2": [{"site": "O 152 (Ga3)", "its_metals_in_the_perfect_film_(and_how_many_O_each_has)": "Ga at 1.87 Å (4 O), Ga at 1.89 Å (4 O), Ga at 2.09 Å (5 O)", "film's_change": {"furthest_move": "O by 0.99 Å", "move_over_0.5_Å": "9 O and 3 Ga", "bonds_broken": "1 In–O, 6 Ga–O and 1 Zn–O", "bonds_made": "5 Ga–O and 2 Zn–O"}, "atoms_within_3.5_Å_xyz": "Ga 0.39 -1.54 0.32; O -0.98 -1.09 -1.17; O 1.77 -0.13 0.71; O -0.85 -0.86 1.61; Ga 1.58 1.67 0.78; Ga -1.65 0.49 -1.77; O -0.12 1.48 -2.19; O 0.34 2.20 2.00; O 1.64 -2.39 -0.81; O -2.84 1.02 -0.49; In -2.89 -0.24 1.23; O 1.69 2.70 -0.77; In -0.43 0.44 3.22; Ga 1.56 0.96 -2.82; O 1.22 -2.68 1.80; Ga -0.03 3.17 -1.37; O 2.92 0.12 -1.90", "formation_energy_eV": {"r²SCAN": 2.7, "HSE06": 2.86, "DD-PBE0": 3.86, "HISS": 3.78, "HSE06, relaxed": 2.9}}, {"site": "O 115 (Ga3Zn2)", "its_metals_in_the_perfect_film_(and_how_many_O_each_has)": "Ga at 1.90 Å (5 O), Ga at 1.90 Å (5 O), Ga at 2.03 Å (5 O), Zn at 2.26 Å (4 O), Zn at 2.48 Å (5 O)", "film's_change": {"furthest_move": "Ga by 1.42 Å", "move_over_0.5_Å": "5 Ga, 5 O and 1 Zn", "bonds_broken": "5 Ga–O and 2 Zn–O", "bonds_made": "5 Ga–O and 3 Zn–O"}, "atoms_within_3.5_Å_xyz": "O -1.93 0.78 -0.16; O 1.85 1.00 -0.10; Zn 0.46 2.07 0.68; Ga 2.06 -0.91 -0.15; Ga -1.35 0.54 -1.88; Ga -1.77 0.06 1.63; Zn -0.85 -2.23 -0.42; O 0.93 -2.25 0.44; O -0.81 -1.17 -2.19; O -1.98 -1.76 1.02; O -0.12 1.90 -2.15; O -0.93 1.88 1.99; O -0.56 -0.33 3.03; O 2.28 -1.23 -1.96", "formation_energy_eV": {"r²SCAN": 2.7, "HSE06": 2.9, "DD-PBE0": 3.86, "HISS": 3.71, "HSE06, relaxed": 2.95}}, {"site": "O 103 (InGa2)", "its_metals_in_the_perfect_film_(and_how_many_O_each_has)": "Ga at 1.78 Å (4 O), Ga at 1.91 Å (5 O), In at 2.15 Å (6 O)", "film's_change": {"furthest_move": "O by 1.70 Å", "move_over_0.5_Å": "8 O, 3 Zn and 5 Ga", "bonds_broken": "1 In–O, 6 Ga–O and 3 Zn–O", "bonds_made": "4 Ga–O and 5 Zn–O"}, "atoms_within_3.5_Å_xyz": "O 0.77 0.03 1.42; Ga -1.07 0.06 1.26; Ga 0.01 -1.76 -0.94; O -1.54 -1.29 -0.05; O 0.39 -0.43 -2.12; In 1.47 1.26 -1.56; O -1.49 1.88 1.32; O 1.66 -2.39 -0.36; O -0.36 2.11 -2.09; O 2.16 2.36 0.06; Zn 2.22 1.50 1.93; Ga 1.41 -0.91 2.93; O -2.08 -0.53 2.66", "formation_energy_eV": {"r²SCAN": 2.77, "HSE06": 2.89, "DD-PBE0": 3.84, "HISS": 3.62, "HSE06, relaxed": 2.93}}], "lowest_at_charge_0,_from_222_starts": [{"site": "O 163 (In3)", "trapped_electrons": {"of_the_highest_filled_level": "In with 3 O has 22% (and gains 0.67 e), In with 5 O has 16% (and gains 0.46 e)", "closest_of_those_metals": "In–In at 2.74 Å, against 3.30 in the perfect film"}, "film's_change": {"furthest_move": "In by 0.92 Å", "move_over_0.5_Å": "1 In", "bonds_broken": "2 In–O and 1 Ga–O"}, "atoms_within_3.5_Å_xyz": "In 0.87 -0.45 0.96; In 0.66 1.68 -0.74; O 0.58 -2.26 -0.24; O -1.66 1.46 -1.33; In -0.90 -1.90 -1.62; O 0.15 -1.95 2.21; O 2.74 0.98 -0.65; O -0.53 -0.44 -3.01; Zn -3.14 0.26 -0.67; O 2.47 0.26 2.28; O -2.86 -1.62 -1.09", "formation_energy_eV": {"r²SCAN": 2.76, "HSE06": 2.34, "DD-PBE0": 2.35, "HISS": 2.5, "HSE06, relaxed": 2.33}}, {"site": "O 97 (Ga3)", "trapped_electrons": {"of_the_highest_filled_level": "Ga with 3 O has 23% (and gains 0.72 e), Ga with 4 O has 18% (and gains 0.49 e)", "closest_of_those_metals": "Ga–Ga at 2.45 Å, against 3.16 in the perfect film"}, "film's_change": {"furthest_move": "Ga by 0.39 Å"}, "atoms_within_3.5_Å_xyz": "Ga -0.60 1.01 0.93; Ga 0.51 0.79 -1.24; O -0.31 -0.77 -2.07; Ga -1.26 -1.92 -1.01; O -0.58 -0.12 2.46; O -2.27 -1.11 0.33; O 2.24 0.05 -1.47; O 0.64 2.50 1.68; O 1.15 2.66 -1.15; O -0.28 -3.14 -0.03; Zn 1.19 -1.04 2.73; O -1.87 2.48 0.86; O -0.55 1.72 -2.75; Zn -2.09 -1.35 2.34; Ga 3.34 -0.78 -0.12", "formation_energy_eV": {"r²SCAN": 3.25, "HSE06": 3.02, "DD-PBE0": 3.07, "HISS": 3.26, "HSE06, relaxed": 3.02}}], "level_(+2/0)_from_the_conduction_edge_eV": {"r²SCAN": 0.03, "HSE06": -0.26, "DD-PBE0": -0.74, "HISS": -0.56, "HSE06, relaxed": -0.28}, "methods_agree_on_its_sign": false, "notes": ["The defect was undone at 28 minima of charge +2, and the film gained under 0.05 eV at each."], "run_times": ["rough r²SCAN relaxations of a search, in our DFT code, 99 runs (173 to 174 atoms): 8 to 44 s each on one H200.", "relaxations with a learned potential, and not DFT, 2 runs (173 atoms): 84 to 93 s each on one shared H100.", "rough r²SCAN relaxations of a search, in our DFT code, 2 runs (173 atoms): 28 to 29 s each on one H100.", "anneals by molecular dynamics, and relaxations with a learned potential, and not DFT, 2 runs (173 atoms): 329 to 361 s each on one shared H100.", "r²SCAN single points at the search's sites, with the search for lower states, in our DFT code, 6 runs (173 atoms): 50 to 81 s each on one H200.", "r²SCAN single points at the search's sites, with the search for lower states, in our DFT code (173 atoms): 86 s on one H100.", "rough r²SCAN relaxations of a search, in our DFT code, 28 runs (173 atoms): 420 to 3,449 s each on 4 vCPUs (AMD EPYC, Intel Xeon).", "r²SCAN relaxation and single point, in our DFT code, 5 runs (173 atoms): 153 to 488 s each on 8 vCPUs (AMD EPYC, Intel Xeon).", "single points in HSE06, DD-PBE0, HISS, with the search for lower states, in our DFT code, 7 runs (173 atoms): 40 to 54 s each on one H100.", "HSE06 relaxation and single point, in our DFT code, 5 runs (173 atoms): 23 to 31 s each on one H100.", "r²SCAN relaxation and single point, in our DFT code, 10 runs (173 to 174 atoms): 11 to 17 s each on one H200.", "single points in HSE06, DD-PBE0, HISS, with the search for lower states, in our DFT code, 10 runs (173 to 174 atoms): 36 to 39 s each on one H200.", "HSE06 relaxation and single point, in our DFT code, 8 runs (173 to 174 atoms): 19 to 29 s each on one H200.", "single points in r²SCAN, HSE06, DD-PBE0, HISS, with the search for lower states, in our DFT code (174 atoms): 114 s on one H200.", "single points in HSE06, with the search for lower states, in our DFT code (174 atoms): 37 s on one H200.", "single points in HSE06, DD-PBE0, HISS, with the search for lower states, in our DFT code, 6 runs (173 atoms): 710 to 1,686 s each on 16 vCPUs (AMD EPYC, Intel Xeon).", "HSE06 relaxation and single point, in our DFT code, 2 runs (173 atoms): 386 to 560 s each on 16 vCPUs (AMD EPYC, Intel Xeon).", "the whole cell's rough r²SCAN force constants, by finite differences, in our DFT code, 12 runs (173 atoms): 111 to 136 s each on one H200.", "the whole cell's rough r²SCAN force constants, by finite differences, in our DFT code, 4 runs (173 atoms): 133 to 157 s each on one H100.", "r²SCAN saddle search and single point, in our DFT code, 6 runs (173 atoms): 12 to 17 s each on one H200.", "HSE06 saddle search and single point, in our DFT code, 5 runs (173 atoms): 23 to 37 s each on one H200.", "r²SCAN saddle search and single point, in our DFT code, 2 runs (173 atoms): 196 to 244 s each on 8 vCPUs (AMD EPYC).", "HSE06 saddle search and single point, in our DFT code, 2 runs (173 atoms): 31 s each on one H100.", "the molecule O₂ in each method, in our DFT code (2 atoms): 68 s on one H200."]}